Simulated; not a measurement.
{"step": "Ti(NH3)F3* → TiF3* + NH3*", "face": "TiN(100)", "about": "Part of a network of reactions for the thermal atomic layer deposition of TiN on itself. The slab was cut from the crystal at rev-vdW-DF2's lattice (a = 4.230 Å), and is 6.4 Å thick, with its lowest 50% of atoms held and N and Ti outermost. In rev-vdW-DF2 it had the lowest surface energy of 6 endings with the film's own formula, of 6 low-index faces that aren't polar, each in its smallest cell. In rev-vdW-DF2's tests of this slab with Cl, CO and an adatom, a finer k-mesh than the energies' moved an energy of adsorption by up to 0.03 eV (1.4%), a wider cell (where the site was the same) by 0.010 eV (0.5%), and more held layers by 0.12 eV (6.2%), where the percentages are of those energies' mean size. Its low work function can bring the program's warning of density in the vacuum, but 7.5 Å more vacuum moved the energies of NH₃, NH₂ and Br by under 0.001 eV (0.1% of their binding). Vibrations are taken on a rigid slab, so by the reduced mass the stretch of a bond to one of its N, other than H's, can be a quarter or more too low.", "method": "Plane-wave PAW DFT in our DFT code. rev-vdW-DF2 made the structures and vibrations, from starts that learned potentials proposed, and r²SCAN+rVV10, optB88-vdW and RPBE are single points on those structures. optB88-vdW is close kin to rev-vdW-DF2, so their agreement shows little, and RPBE has no dispersion, so it binds large fragments too weakly. A star marks what is adsorbed. Each fragment is alone in its cell on a clean face, where a film that grows is crowded and rough. Energies are electronic, with no zero-point energy unless they say so. The slab is Ti48N48, with its lowest 48 atoms held, in a cell of 1.07 nm² by 22.5 Å, with a dipole correction. Its k-mesh is 2×2 shifted for structures and 3×3 for energies, which are extrapolated from a Gaussian smearing of 0.2 eV. Each energy had a search for lower electronic states. rev-vdW-DF2's also tested for a magnet, and the other methods have spin only where it found one. Wavenumbers are with the slab held still, so by the reduced mass the stretch of a bond to one of its atoms is too low, by up to about half where that atom is much the lighter. Reactants and products are each at their lowest found, and apart, from runs that aren't among those timed here. Atoms count as bonded within 1.22 times the sum of their covalent radii plus 0.1 Å, and hollows of different stacking aren't told apart.", "search": "The learned potential PET-MAD began 18 scans and 40 guesses with the bonds half made, and refined the lowest, which it also tried at 24 other places. Another learned potential climbed from 32 copies of the lowest tops. DFT tried 2 of the lowest paths, and a lower one may exist. Moves between sites and conformers are taken to be faster than the step. One calculator jumped between all these structures, which is the likely cause of any warning on its trajectory's energy.", "known_errors": ["Against 15 barriers of small molecules on Ru, Rh, Ir and NiAl, derived from measurements (three are those of functionals that match molecular beams, one of them RPBE), the mean absolute error was 0.41 eV (46% of the mean size) in rev-vdW-DF2, 0.50 (55%) in r²SCAN+rVV10, 0.35 (39%) in optB88-vdW and 0.16 (18%) in RPBE. On average rev-vdW-DF2 put the 7 from the gas 0.56 eV (77%) too low, the 5 splittings on the surface 0.29 eV (31%) too low and the 3 recombinations 0.28 eV (22%) too high. In rev-vdW-DF2, 29 differences between them of over 0.2 eV (0.87 on average) were 58% off, and 86% had the right sign. So rev-vdW-DF2 missed our pass mark (0.2 eV and 25%, with differences under 50% off and 85% right in sign). RPBE met it. Trends between faces are barely tested. No measured case had a halogen, a precursor or a large ligand, or was on Mo or a silicide.", "In all 26 whole reactions that were checked against tabulated enthalpies (of metal halides, carbonyls and RuO₄), all four methods put the way from the gaseous precursor to the film too far uphill, by a mean 1.6 to 1.9 eV a molecule (47% to 57% of the mean size). Their spread doesn't show this error, and how it's shared among the steps is unknown.", "A random 162 steps were searched again on PET-MAD alone, about three times as hard and from another seed. In rev-vdW-DF2 its top was over 0.1 eV lower (about 14% of a typical barrier) in 24, and that much higher in 11. Only 10 of the lower ones were converged saddles that lead to the products, and those were at most 0.5 eV lower.", "As a test of the program alone, VASP made r²SCAN+rVV10 single points on the same structures for 1099 steps of smaller fragments without spin. Its barriers differed from our DFT code's by a mean 0.004 eV (0.6% of their mean size), and by at most 0.03."], "outcome": "The top is a saddle that was converged on DFT's forces, with a negative curvature along its mode. DFT relaxations from its two sides gave the structures before and after it. Those could stop at 0.05 eV/Å, so either may be a shelf and no true minimum.", "top_above_the_reactants_eV": {"rev-vdW-DF2": 0.87, "r²SCAN+rVV10": 0.94, "optB88-vdW": 0.86, "RPBE": 0.67, "range": "0.27 eV, 32% of their mean size (0.08 eV without RPBE)"}, "reaction_energy_eV": {"rev-vdW-DF2": 0.35, "r²SCAN+rVV10": 0.4, "optB88-vdW": 0.35, "RPBE": 0.31, "range": "0.09 eV, 26% of their mean size (0.05 eV without RPBE)", "signs": "agree"}, "rates": {"about": "By transition-state theory, at kT/h over the highest in free energy of the top and the two sides, with no tunnelling, diffusion or count of equivalent paths. Where two fragments meet, a constant is per site, and is to be multiplied by both coverages. The adsorbate's atoms vibrate harmonically on a rigid slab, with imaginary modes and those under 50 cm⁻¹ raised to that, which understates the entropy of what is loosely bound.", "°C": [200, 300, 400], "forward": {"rev-vdW-DF2_zero_point_change_to_the_top_eV": -0.05, "rev-vdW-DF2_prefactor_over_the_top_at_300_°C_per_s": "2.3e+13", "log10_rate_constant_per_s": {"rev-vdW-DF2": [4.6, 6.2, 7.3], "r²SCAN+rVV10": [3.8, 5.5, 6.8], "optB88-vdW": [4.7, 6.3, 7.4], "RPBE": [6.7, 8.0, 8.8], "range": [2.9, 2.5, 2.0], "range_without_RPBE": [0.9, 0.8, 0.6]}}, "backward": {"rev-vdW-DF2_zero_point_change_to_the_top_eV": -0.05, "rev-vdW-DF2_prefactor_over_the_top_at_300_°C_per_s": "1.2e+13", "log10_rate_constant_per_s": {"rev-vdW-DF2": [7.9, 8.9, 9.6], "r²SCAN+rVV10": [7.8, 8.7, 9.4], "optB88-vdW": [8.2, 9.1, 9.7], "RPBE": [9.7, 10.4, 10.8], "range": [1.9, 1.7, 1.4], "range_without_RPBE": [0.4, 0.4, 0.3]}}}, "in_rev-vdW-DF2": {"apart": {"Ti(NH3)F3*": "Ti to 1 N and 4 Ti; F to 1 Ti (×3)", "TiF3*": "Ti to 1 N and 4 Ti; F to 1 Ti (×3)", "NH3*": "N to 1 Ti"}, "along_the_path": {"before": {"eV_against_the_top_on_the_structures_mesh": -0.85, "parting_Ti1–N5_Å": 2.3, "bonded": "Ti to 1 N and 4 Ti; F to 1 Ti (×3)"}, "top": {"eV_against_the_top_on_the_structures_mesh": 0.0, "parting_Ti1–N5_Å": 3.9, "bonded": "Ti to 1 N and 4 Ti; F to 1 Ti (×3)"}, "after": {"eV_against_the_top_on_the_structures_mesh": -0.63, "parting_Ti1–N5_Å": 5.11, "bonded": "Ti to 1 N and 4 Ti; F to 1 Ti (×3); N to 1 Ti"}}, "at_the_top": {"bonds_to_the_slab_Å": {"Ti1–N(s)": [1.93], "Ti1–Ti(s)": [2.6, 2.97, 2.98, 3.39], "F2–Ti(s)": [2.24], "F3–Ti(s)": [2.24], "F4–Ti(s)": [2.28]}, "own_bonds_Å": {"Ti1–F2": 1.88, "Ti1–F3": 1.9, "Ti1–F4": 1.92, "N5–H6": 1.02, "N5–H7": 1.02, "N5–H8": 1.02}, "bader_charge_e": -0.44, "bader_charges_e": {"Ti1": 1.78, "F2": -0.72, "F3": -0.75, "F4": -0.76, "N5": -1.05, "H6": 0.34, "H7": 0.34, "H8": 0.37}, "work_function_eV": {"clean": 3.17, "with_it": 3.14}, "d_band_centre_of_the_bonded_atoms_when_clean_eV": 0.79, "largest_move_of_a_slab_atom_Å": 0.14, "wavenumbers_cm-1": "154i 75 106 111 116 130 145 155 167 180 195 203 212 316 328 478 553 560 1048 1606 1619 3332 3447 3463", "structure_Å": "Ti1 0.00 0.00 1.88; F2 0.35 -1.83 2.18; F3 1.67 0.87 2.15; F4 -1.89 0.18 2.17; N5 -1.93 3.28 2.74; H6 -1.16 3.48 3.39; H7 -2.73 3.83 3.06; H8 -2.18 2.29 2.84; Ti(s) -2.25 0.05 -0.07; Ti(s) 0.33 -1.70 -0.06; Ti(s) -0.55 2.66 -0.15; Ti(s) 2.04 0.91 -0.06; N(s) -0.11 0.50 0.03"}}, "run_times": ["a search for a fragment's poses with the learned potential PET-MAD (104 atoms): 821 s on 16 vCPUs (Intel Xeon).", "a search for a step's saddles with the learned potential PET-MAD (104 atoms): 2,926 s on 16 vCPUs (Intel Xeon).", "rev-vdW-DF2 search for a saddle and its ends in our DFT code, with the learned potential PET-MAD choosing the steps (104 atoms): 1,522 s on 16 vCPUs (AMD EPYC).", "rev-vdW-DF2 relaxation of a slab in our DFT code (96 atoms): 72 s on 16 vCPUs (Intel Xeon).", "rev-vdW-DF2 single point on a slab in our DFT code, with a search for lower electronic states, 3 runs (96 to 104 atoms): 50 to 719 s each on 16 vCPUs (AMD EPYC, Intel Xeon).", "r²SCAN+rVV10 single point on a slab in our DFT code, with a search for lower electronic states, 2 runs (96 to 104 atoms): 131 to 161 s each on 16 vCPUs (AMD EPYC).", "optB88-vdW single point on a slab in our DFT code, with a search for lower electronic states, 2 runs (96 to 104 atoms): 60 to 105 s each on 16 vCPUs (AMD EPYC, Intel Xeon).", "RPBE single point on a slab in our DFT code, with a search for lower electronic states, 2 runs (96 to 104 atoms): 42 to 47 s each on 16 vCPUs (AMD EPYC, Intel Xeon).", "searches for saddles and their ends with a learned potential, and not DFT (104 atoms): 29 s on one shared H100.", "rev-vdW-DF2 force constants of an adsorbate by finite differences in our DFT code, 2 runs (104 atoms): 562 to 667 s each on 16 vCPUs (Intel Xeon)."]}